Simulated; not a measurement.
{"formula": "C12H9FOS2", "space_group": "P2_1", "property": "refractive index and optical absorption", "method": {"name": "r²SCAN+rVV10 by independent particles, moved to HSE06's gap, without excitons, local fields, phonons or spin–orbit coupling", "program": "dft", "known_error": "In our tests on three crystals of molecules or rare-gas atoms the refractive index was 6 to 9% too high, partly because their relaxed cells are denser than the measured ones."}, "notes": ["Local fields, which are strong in a molecule or a molecular ion, would lower the index most along its bonds, and can halve the birefringence, though they hardly changed a carbonate's.", "The onsets rest on HSE06's gap, which is too narrow in such crystals, and leave out excitons, which lower a real edge and so take back much of that error, or reverse it. In our two tests, that gap lay 0.3 and 0.4 eV above the measured edge of absorption.", "Coordinates of k are in the reciprocal axes of the conventional cell.", "The remaining notes are on the crystal's structure and ground state.", "In a crystal of molecules, the gap in r²SCAN+rVV10 was typically 35 to 45% narrower than by G₀W₀ in our tests."], "values": {"refractive_index_at_long_wavelengths": 1.89, "electronic_permittivity": 3.56, "refractive_index_at_589_nm": 1.98, "refractive_index_at_589_nm_by_polarisation": {"at 35° from a": 1.84, "along b": 1.88, "at 28° from c": 2.19}, "birefringence_at_long_wavelengths": 0.269, "birefringence_at_589_nm": 0.349, "abbe_number": 11, "onset_of_direct_absorption_at_1_per_μm_eV": 3.15, "onset_above_band_gap_eV": 0.02, "onset_of_direct_absorption_at_10_per_μm_eV": 3.2, "direct_absorption_at_589_nm_per_μm": 0, "efficiency_of_an_ideal_solar_cell_0.5_μm_thick_by_direct_absorption_percent": 2.4}, "structure": {"cell": {"a": 5.196, "b": 13.505, "c": 7.649, "beta": 96.72}, "sites": [["C", "2a", 0.1073, 0, 0.2013], ["C", "2a", 0.0865, 0.1123, 0.9427], ["C", "2a", 0.0833, 0.6403, 0.9365], ["C", "2a", 0.0707, 0.573, 0.7913], ["C", "2a", 0.2446, 0.728, 0.9671], ["C", "2a", 0.2445, 0.3683, 0.2391], ["C", "2a", 0.3071, 0.7623, 0.6485], ["C", "2a", 0.3356, 0.3596, 0.4158], ["C", "2a", 0.3929, 0.7687, 0.8284], ["C", "2a", 0.3597, 0.0875, 0.6634], ["C", "2a", 0.3821, 0.3229, 0.1171], ["C", "2a", 0.4426, 0.8075, 0.5241], ["H", "2a", 0.1512, 0.9384, 0.2893], ["H", "2a", 0.0696, 0.41, 0.1988], ["H", "2a", 0.1282, 0.7244, 0.6036], ["H", "2a", 0.1964, 0.5765, 0.6885], ["H", "2a", 0.2948, 0.0105, 0.656], ["H", "2a", 0.3164, 0.3288, 0.9777], ["H", "2a", 0.3787, 0.8017, 0.3844], ["H", "2a", 0.381, 0.1137, 0.5311], ["H", "2a", 0.4546, 0.5941, 0.2545], ["O", "2a", 0.256, 0.7715, 0.1104], ["S", "2a", 0.1167, 0.1664, 0.7415], ["S", "2a", 0.2653, 0.0103, 1.0168], ["F", "2a", 0.2031, 0.4052, 0.5341]], "relaxed_in": "r²SCAN+rVV10", "starting_structure": "a measured one from the Crystallography Open Database"}, "ground_state": {"method": "r²SCAN+rVV10", "program": "dft", "energy_above_hull_meV_per_atom": 222, "magnetic_order": "none"}, "notes_on_the_results": {"notes": ["Every transition is moved up by 0.70 eV, which makes the least direct gap 3.15 eV, as in HSE06. That is also its band gap, to within 0.02 eV.", "The transition across r²SCAN+rVV10's least direct gap, at the zone-boundary point k = (0, 0, 0.5), is weak: its Kane energy 2|p|²/m is 0.08 eV, as a mean over polarisations. The first transition at that point whose mean Kane energy is 1 eV or more lies 1.25 eV higher. But absorption is strong just above that gap, so the transition across the least direct gap doesn't describe the edge.", "Some polarisation reaches 1 per μm at 3.15 eV, and at 3.49 eV all of them do, a spread of 0.34 eV. The first polarisation lies along b and the last at 34° from a, 90° apart.", "Up to 10 eV, the mean ε₂, smoothed by 0.1 eV, has 8 peaks, of which the lowest in energy and the most prominent are 2.1 at 3.4 eV, 5.8 at 4.6 eV, 2.9 at 5.9 eV and 2.1 at 8.8 eV.", "Sunlight (AM1.5G) offers 1.3 mA/cm² above the band gap of 3.13 eV, of which a film 500 nm thick on a mirror, with no reflection at its front, absorbs 0.9. With only the radiative loss of a perfect absorber with that gap, a film's efficiency would be 2.4%.", "The remaining notes are on the crystal's structure and ground state.", "Its volume ends 7% smaller than in the measured structure from which it began. The calculation leaves out thermal and zero-point expansion."]}, "run_times": {"this_property": ["HSE06 single point with band energies (50 atoms, 24 k-points, bands at 4 k-points): 53 s on 32 vCPUs (Intel Xeon).", "r²SCAN+rVV10 single point with independent-particle optics (50 atoms, 30 k-points, 208 bands, k·p interpolation between the k-points): 43 s on 16 vCPUs (AMD EPYC).", "r²SCAN+rVV10 single point with independent-particle optics (50 atoms, 30 k-points, 1 k-point for the optics, 66 empty bands): 33 s on 16 vCPUs (AMD EPYC).", "Together these used 49 vCPU-minutes."]}}